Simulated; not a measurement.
{"formula": "SrPt2InSn", "space_group": "P4/nmm", "property": "Bader charges", "method": {"name": "r²SCAN, with Bader's analysis of the density", "program": "our DFT code", "known_error": "In our tests on over 100 crystals, our DFT code's and VASP's mean charges of an element differed by 0.01 e in the median, and by about 0.3 e at most, in perchlorates, where our DFT code's match a calculation with all the electrons."}, "notes": ["Sites are numbered by element in the order of the structure's list, and are given only where an element's atoms differ by 0.05 e or more.", "A Bader charge is not an oxidation state: in a salt it's usually smaller, and in an alloy it also counts how the atoms share the space.", "Our own script averages the atoms' charges, and gives any maximum of the density on a bond between two like atoms of a non-metal or metalloid to those atoms.", "Electrons between the atoms, as in an electride, count as an atom's unless the density has a maximum there.", "The values leave out spin–orbit coupling."], "caution": "The crystal's structure or ground state is in some doubt; see the notes after the results.", "structure": {"origin_choice": 2, "cell": {"a": 4.624, "c": 10.872}, "sites": [["Sr", "2c", 0.25, 0.25, 0.2418], ["Pt", "2a", 0.75, 0.25, 0], ["Pt", "2c", 0.25, 0.25, 0.6354], ["In", "2b", 0.75, 0.25, 0.5], ["Sn", "2c", 0.25, 0.25, 0.8773]], "relaxed_in": "r²SCAN", "starting_structure": "a guess, made by putting other elements into a known structure and scaling its cell"}, "values": {"mean_charges_e": {"Sr": 1.46, "Pt": -1.26, "In": 0.48, "Sn": 0.57}, "charges_of_unlike_sites_e": {"Pt1": -1.07, "Pt2": -1.44}, "mean_basin_volumes_Å3": {"Sr": 19.3, "Pt": 27.8, "In": 20.9, "Sn": 20.6}}, "ground_state": {"method": "r²SCAN", "program": "our DFT code", "energy_above_hull_meV_per_atom": 14, "magnetic_order": "none"}, "notes_on_the_results": {"notes": ["The remaining notes are on the crystal's structure and ground state.", "The crystal lies 14 meV per atom above another structure of this formula, one from OQMD in space group P2_1/m."]}, "run_times": {"this_property": ["Our DFT code, r²SCAN single point with Bader charges (10 atoms, 384 k-points): 43 s on 4 vCPUs (Intel Xeon)."]}}